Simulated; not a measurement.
{"formula": "TlHgZrF7", "space_group": "Cmcm", "property": "refractive index and optical absorption", "method": {"name": "r²SCAN by independent particles, moved to HSE06's gap, without excitons, local fields, phonons or spin–orbit coupling", "program": "dft", "known_error": "In our tests on 54 crystals with direct gaps over 1.2 eV, it missed the refractive index measured below the gap by 3% on average, while Abbe numbers were about a quarter too high, and absorption near the edge was often only half the measured."}, "notes": ["If p, d or f levels of Tl and Hg form a band edge, spin–orbit coupling mixes them, which can brighten a weak or forbidden transition, though not one that parity forbids, and can shrink the spread between polarisations.", "The onsets rest on HSE06's gap, which is too narrow in such halides, and leave out excitons, which lower a real edge and so take back part of that error. In our tests on five, that gap lay from 1.5 eV under the measured edge of absorption to 0.3 above it.", "In our tests on five halides of Tl or Pb, HSE06's gap with the coupling was 0.4 to 1.0 eV narrower than the measured one.", "The remaining notes are on the crystal's structure and ground state.", "The gap of a halide in r²SCAN is typically 25 to 35% too narrow, by our tests.", "With spin–orbit coupling a gap in r²SCAN is usually too narrow, so it needn't be nearer the real one than the gap without."], "structure": {"cell": {"a": 6.909, "b": 11.154, "c": 8.723}, "sites": [["Tl", "4a", 0, 0, 0], ["Hg", "4c", 0, 0.3101, 0.25], ["Zr", "4c", 0, 0.697, 0.25], ["F", "4c", 0, 0.5149, 0.25], ["F", "8f", 0, 0.2881, 0.5204], ["F", "8g", 0.1759, 0.8535, 0.25], ["F", "8g", 0.2084, 0.1436, 0.25]], "relaxed_in": "r²SCAN", "starting_structure": "a calculated one from the Open Quantum Materials Database"}, "values": {"refractive_index_at_long_wavelengths": 1.64, "electronic_permittivity": 2.7, "refractive_index_at_589_nm": 1.66, "refractive_index_at_589_nm_by_polarisation": {"along a": 1.67, "along b": 1.67, "along c": 1.65}, "birefringence_at_long_wavelengths": 0.018, "birefringence_at_589_nm": 0.021, "abbe_number": 45, "onset_of_direct_absorption_at_1_per_μm_eV": 5.61, "onset_above_band_gap_eV": 0.19, "onset_of_direct_absorption_at_10_per_μm_eV": 6.02, "direct_absorption_at_589_nm_per_μm": 0, "efficiency_of_an_ideal_solar_cell_0.5_μm_thick_by_direct_absorption_percent": 0.0}, "ground_state": {"method": "r²SCAN", "program": "dft", "energy_above_hull_meV_per_atom": 14, "magnetic_order": "none"}, "notes_on_the_results": {"notes": ["Every transition is moved up by 1.02 eV, which makes the least direct gap 5.50 eV, as in HSE06. The band gap in HSE06 is 5.41 eV, and without phonons nothing is absorbed between the two.", "The transition across r²SCAN's least direct gap, at Γ, is weak: its Kane energy 2|p|²/m is 0.01 eV, as a mean over polarisations (0.04 along a, 0.00 along b and 0.00 along c). That is summed over the 2 transitions within about 0.03 eV of the lowest. The first transition at that point whose mean Kane energy is 1 eV or more lies 1.05 eV higher.", "Some polarisation reaches 1 per μm at 5.58 eV, and at 5.84 eV all of them do, a spread of 0.25 eV. By axis, it is first reached at 5.84 eV along a, 5.58 eV along b and 5.66 eV along c.", "Up to 13 eV, the mean ε₂, smoothed by 0.1 eV, has peaks of 1.0 at 6.5 eV, 3.8 at 8.9 eV and 2.7 at 11.2 eV."]}, "run_times": {"this_property": ["HSE06 single point with band energies (20 atoms, 3×3×3 k-mesh, bands at 5 k-points): 32 s on 16 vCPUs (Intel Xeon).", "r²SCAN single point with independent-particle optics (20 atoms, 48 k-points, 24-point k-mesh for the optics, 172 bands, k·p interpolation between the k-points): 2.6 min on 4 vCPUs (Intel Xeon).", "r²SCAN single point with independent-particle optics (20 atoms, 48 k-points, 1 k-point for the optics, 48 empty bands): 39 s on 4 vCPUs (Intel Xeon).", "Together these used 21 vCPU-minutes."]}}